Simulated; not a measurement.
{"material": "amorphous Hf₈₃Si₁₁Y₆ oxide", "family": "amorphous high-κ oxides", "design": {"base": "Hf", "second": "Y", "second_percent": 6, "third": "Si", "third_percent": 11, "fourth": null, "fourth_percent": 0, "nitrogen": 0}, "nominal_atomic_percent": {"Hf": 27.95, "O": 66.33, "Si": 3.7, "Y": 2.02}, "method": "The learned potential PET-MAD-S 1.6 cooled 6 melts of about 100 atoms (starting temperature 4200 to 4500 K) at 92 to 98 K/ps, with its pressure corrected to DFT's, to 45% of their starting temperature, and then to 300 K in a few ps. r²SCAN+rVV10 then relaxed each glass's atoms and volume at 0 K. Springs kept the hot anions from pairing. So fast a quench leaves more disorder than a real glass has, and the composition may really crystallise or unmix. VASP then calculated the cells in r²SCAN+rVV10 at one k-point, without spin. A cell counts as relaxed if no force is over 0.15 eV/Å. A learned potential proposes how the ions follow a strain or a field, and directions in which it slides are pinned. That can leave one cell's modulus a fifth too high. The moduli are Voigt's averages, an upper bound. Neighbours are counted within 1.32 times the cation's usual distance to its three nearest anions, and their means are over the cations. The mean bond length averages each kind of bond's median. The formation energy is from the elements' crystals and molecules, whose runs had their own cutoff and k-meshes, with no correction. The electrons' responses are plain r²SCAN's. The spectrum is of independent electrons on a finer mesh, with the empty bands raised by HSE06's shift. Tauc's line is fitted where α is 30,000 to 200,000 per cm, and no gap is given where it ends well below the cells' lowest transitions. The index is at 633 nm, from ε∞ in a finite field, with that spectrum's dispersion.", "check_against_measurements": {"summary": "Against measurements on dense films and bulk glasses of oxides and oxynitrides, this method's mean error, and its root-mean-square error in a change, were: density 1% low and 5% (45 cases); Young's modulus 18% low and 21% (29 cases); index 1% high and 3% (34 cases); dielectric constant κ 3% low and 37% (76 cases); Tauc gap 13% low and 23% (31 cases, and 1 with no value). Over amorphous materials of all sorts, they were 1% high and 2% for 50 bond lengths, and 1% high and 13% for 53 coordination numbers. No formation energy or thermal conductivity was compared.", "properties": {"density": {"bar": "met", "least_change_taken_as_resolved": "12%"}, "Young's modulus": {"bar": "missed, with an error in a change of 21% (23% among films), against a bar of 11% and 64% for predicting no change", "least_change_taken_as_resolved": "26%"}, "refractive index": {"bar": "missed, with an error in a change of 4.1% among films, against a bar of 3.5% and 19% for predicting no change", "least_change_taken_as_resolved": "7%"}, "dielectric constant κ": {"bar": "missed, with an error in a change of 37% (45% among films), against a bar of 15% and 90% for predicting no change", "least_change_taken_as_resolved": "57%"}, "Tauc gap": {"bar": "missed, with an error in a change of 23%, against a bar of 9% and 39% for predicting no change", "least_change_taken_as_resolved": "26%"}, "mean bond length": {"bar": "missed, with an error in a change of 2.7% among films, against a bar of 2% and 22% for predicting no change", "least_change_taken_as_resolved": "4%"}, "mean coordination number": {"bar": "missed, with an error in a change of 13% (15% among films), against a bar of 10% and 69% for predicting no change", "least_change_taken_as_resolved": "17%"}}}, "density_g_per_cm3": {"mean": 8.455, "standard_error": 0.101, "cells": 6}, "youngs_modulus_gpa": {"mean": 141.638, "standard_error": 4.301, "cells": 6}, "refractive_index": {"mean": 2.023, "standard_error": 0.012, "cells": 4}, "static_dielectric_constant": {"mean": 17.15, "standard_error": 0.628, "cells": 4}, "tauc_gap_ev": {"mean": 5.553, "standard_error": 0.041, "cells": 4}, "mean_coordination": {"mean": 6.109, "standard_error": 0.044, "cells": 6}, "mean_bond_length_angstrom": {"mean": 2.086, "standard_error": 0.003, "cells": 6}, "formation_energy_ev_per_atom": {"mean": -3.648, "standard_error": 0.007, "cells": 6}, "reuss_lower_bound_on_youngs_modulus_gpa": 127.318, "neighbours": {"Hf": {"O": {"number": 6.339, "median_distance_angstrom": 2.105}}, "O": {"Hf": {"number": 2.676, "median_distance_angstrom": 2.105}, "Si": {"number": 0.221, "median_distance_angstrom": 1.633}, "Y": {"number": 0.204, "median_distance_angstrom": 2.328}}, "Si": {"O": {"number": 4.0, "median_distance_angstrom": 1.633}}, "Y": {"O": {"number": 6.75, "median_distance_angstrom": 2.328}}}, "spectrum": {"note": "Near and below the gap it includes the defect states that so fast a quench leaves.", "photon_energy_ev": [4.6, 5.1, 5.6, 6.1, 6.6, 7.1, 7.6, 8.1, 8.6], "epsilon_2": [0.0, 0.0, 0.051, 0.374, 1.249, 2.611, 3.992, 4.758, 4.987]}, "notes_on_the_results": {"remarks": ["HSE06's highest filled and lowest empty levels at Γ, which may be a defect's, lie 5.30, 5.63, 5.32, 5.51 eV apart in the cells. It puts the six levels on each side of the gap 1.12 eV further apart, on average, than r²SCAN does.", "Tauc's line is fitted to the cells' mean r²SCAN spectrum of independent electrons, raised by that much, where α is 30,000 to 200,000 cm⁻¹. α first reaches 10,000 cm⁻¹ at 5.70 eV and 100,000 cm⁻¹ at 6.40 eV.", "The cells' own indices are 2.050, 1.997, 2.034, 2.012, and those cells' mean density is 8.433 g/cm³."]}, "run_times": ["melt and quench on the learned potential PET-MAD-S 1.6 (with VASP's single points, to correct its pressure), 6 runs (98 to 101 atoms): 5,364 to 11,746 s each on 4 vCPUs (AMD EPYC).", "r²SCAN+rVV10 relaxation in VASP, 6 runs (98 to 101 atoms): 252 to 369 s each on 16 vCPUs (AMD EPYC, Intel Xeon).", "r²SCAN response to a field in VASP, 4 runs (98 to 101 atoms): 841 to 1,843 s each on 16 vCPUs (AMD EPYC, Intel Xeon).", "r²SCAN+rVV10 force constants in VASP, 4 runs (98 to 101 atoms): 443 to 959 s each on 16 vCPUs (AMD EPYC, Intel Xeon).", "r²SCAN+rVV10 elastic constants in VASP, 6 runs (98 to 101 atoms): 785 to 1,467 s each on 16 vCPUs (AMD EPYC, Intel Xeon).", "HSE06 levels in VASP, 4 runs (98 to 101 atoms): 184 to 274 s each on 16 vCPUs (AMD EPYC).", "r²SCAN optical spectrum in VASP, 4 runs (98 to 101 atoms): 352 to 812 s each on 16 vCPUs (AMD EPYC, Intel Xeon)."]}